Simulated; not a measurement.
{"formula": "SnSb4Te7", "space_group": "P-3m1", "property": "effective masses", "method": {"name": "r²SCAN+rVV10 without spin–orbit coupling or phonons, as the bare bands' conductivity masses, averaged over each edge's carriers at 300 K", "program": "The DFT code and BoltzTraP2 26.3.1", "known_error": "In our tests on two lead chalcogenides, of whose gaps spin–orbit coupling takes much, masses without it were about four times the measured ones or more."}, "notes": ["A carrier's mass is the harmonic mean over directions.", "The distance to the next band is the least at one k-point, among the states within 0.1 eV of the edge.", "The remaining notes are on the crystal's structure and ground state.", "The ground state's two gaps alone don't show whether spin–orbit coupling has inverted the bands.", "Without spin–orbit coupling, a narrow gap in r²SCAN+rVV10 of a compound of Sb, Te, Hg or Tl can be too wide as well as too narrow.", "With spin–orbit coupling a gap in r²SCAN+rVV10 is usually too narrow, unless the bands are inverted, so it needn't be nearer the real one than the gap without."], "caution": "Some of these results are doubtful; see the notes after them.", "structure": {"cell": {"a": 4.316, "c": 24.254}, "sites": [["Sn", "1a", 0, 0, 0], ["Sb", "2d", "1/3", "2/3", 0.1598], ["Sb", "2d", "1/3", "2/3", 0.4191], ["Te", "1b", 0, 0, 0.5], ["Te", "2c", 0, 0, 0.2286], ["Te", "2d", "1/3", "2/3", 0.6505], ["Te", "2d", "1/3", "2/3", 0.9221]], "relaxed_in": "r²SCAN+rVV10", "starting_structure": "a calculated one from the Alexandria database"}, "values": {"electron_mass_mₑ": 0.24, "electron_masses_by_direction_mₑ": {"in the ab plane": 0.19, "along c": 0.63}, "electron_density_of_states_mass_mₑ": 0.67, "effective_density_of_conduction_states_at_300_K_per_cm3": 1.4e+19, "conduction_bottom_at": "A", "distance_to_the_next_conduction_band_eV": 0.01, "hole_mass_mₑ": 0.11, "hole_masses_by_direction_mₑ": {"in the ab plane": 0.085, "along c": 0.26}, "hole_density_of_states_mass_mₑ": 0.1, "effective_density_of_valence_states_at_300_K_per_cm3": 8.5e+17, "valence_top_at": "A", "distance_to_the_next_valence_band_eV": 0.27}, "ground_state": {"method": "r²SCAN+rVV10", "program": "dft", "energy_above_hull_meV_per_atom": 0, "magnetic_order": "none"}, "notes_on_the_results": {"notes": ["Spin–orbit coupling, which is left out, takes much of HSE06's gap, so the real masses may be far from these, and even several times lighter.", "With spin–orbit coupling HSE06 leaves little or no gap, so the real crystal may be a semimetal without these band edges.", "The remaining notes are on the crystal's structure and ground state.", "Learned potentials relaxed some other structures of this formula and put them higher, and DFT didn't calculate them, so one may still be lower."]}, "run_times": {"this_property": ["r²SCAN+rVV10 single point with band energies, 6 runs (12 atoms, 98 k-points): from 9 s (bands at 28 k-points) to 47 s (bands at 320 k-points) on 16 vCPUs (AMD EPYC), summing to 2.6 min.", "BoltzTraP2, band interpolation and Boltzmann transport (12 atoms, 9 bands, 656 irreducible k-points): 26 s on 4 vCPUs (Intel Xeon).", "Together these used 43 vCPU-minutes."]}}